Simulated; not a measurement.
{"formula": "Al10Ge2O19", "space_group": "Cmc2_1", "property": "vacancy", "of": {"defect": "Al vacancy", "charge": 0}, "method": {"name": "r²SCAN supercell, relaxed in a fixed cell", "program": "dft", "known_error": "In 25 pure metals the vacancy's energy was 0.3 eV from the measured one on average and up to 1.1 eV off, and five vacancies other than O's in compounds with a gap were 0.2 to 1.1 eV too low; no alloy or metallic compound was checked, and of magnetic compounds only two oxides, whose O vacancies were 0.3 and 0.9 eV too high."}, "notes": ["Only the neutral defect was calculated, though in a crystal with a gap a charged one may cost less.", "An element's sites are numbered in the order in which the structure lists them.", "The remaining notes are on the crystal's structure and ground state.", "The gap in r²SCAN is typically 20 to 30% too narrow, by our tests."], "structure": {"cell": {"a": 5.866, "b": 30.504, "c": 7.754}, "sites": [["Al", "4a", 0, 0.0236, 0], ["Al", "4a", 0, 0.0986, 0.3449], ["Al", "4a", 0, 0.2767, 0.0299], ["Al", "4a", 0, 0.3557, 0.3635], ["Al", "4a", 0, 0.4016, 0.8438], ["Al", "4a", 0, 0.4716, 0.5138], ["Al", "8b", 0.2431, 0.4411, 0.1712], ["Al", "8b", 0.2472, 0.3147, 0.6992], ["Ge", "4a", 0, 0.118, 0.9658], ["Ge", "4a", 0, 0.2552, 0.3871], ["O", "4a", 0, 0.0257, 0.6053], ["O", "4a", 0, 0.0758, 0.1267], ["O", "4a", 0, 0.0982, 0.7579], ["O", "4a", 0, 0.1535, 0.2719], ["O", "4a", 0, 0.2254, 0.139], ["O", "4a", 0, 0.282, 0.5899], ["O", "4a", 0, 0.3033, 0.2409], ["O", "4a", 0, 0.3428, 0.8011], ["O", "4a", 0, 0.4022, 0.2446], ["O", "4a", 0, 0.4275, 0.6506], ["O", "4a", 0, 0.4753, 0.0988], ["O", "8b", 0.2447, 0.1524, 0.9885], ["O", "8b", 0.2468, 0.0893, 0.4586], ["O", "8b", 0.2463, 0.2764, 0.8996], ["O", "8b", 0.249, 0.468, 0.3876]], "relaxed_in": "r²SCAN", "starting_structure": "a calculated one from the Materials Project"}, "values": {"formation_energy_with_its_atom_put_in_its_element_eV": null, "element_as": null, "change_of_net_moment_muB": null}, "ground_state": {"method": "r²SCAN", "program": "dft", "energy_above_hull_meV_per_atom": 67, "magnetic_order": "none"}, "notes_on_the_results": {"notes": ["Its energy isn't settled. The electrons or holes that it frees crowd the bands of so small a supercell, which can make its energy far too high. In a supercell of 124 atoms that repeats every 9.7 Å, the calculation gave 9.04 eV for the vacancy on Al3, against fcc Al (space group Fm-3m). That is after 3.12 eV was taken off, by an estimate, for electrons or holes that crowd the bands. A lone vacancy's energy in this crystal may be very different, so nothing here counts as a value. A learned potential (PET-OMat) gave DFT its first guess. 22 further starting structures for DFT, on three of the sites, had a new bond between two of the vacancy's anions, or one anion moved into the empty site. Those gave no clearly lower form."]}, "run_times": {"this_property": ["The learned potential PET-OMat, relaxations of a supercell with a vacancy (123 atoms, 8 defect positions): 6.8 min on 16 vCPUs (AMD EPYC).", "r²SCAN relaxation in a fixed cell, 61 runs (9 k-points): from 61 s (124 atoms, 6 steps) to 9.6 min (123 atoms, spin-polarised, 28 steps) on 16 vCPUs (Intel Xeon), summing to 3.6 h.", "r²SCAN single point, 65 runs: from 20 s (62 atoms, 18 k-points) to 4.6 min (123 atoms, 9 k-points, spin-polarised) on 16 vCPUs (Intel Xeon), summing to 2.2 h.", "Together these used 94 vCPU-hours.", "Its runs, timed or not, include those on the perfect crystal, but not any shared ones behind its element's energy."]}}